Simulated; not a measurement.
{"formula": "YMnAl4", "space_group": "Pmma", "property": "Bader charges", "method": {"name": "r²SCAN, with Bader's analysis of the density", "program": "our DFT code", "known_error": "In our tests on over 100 crystals, our DFT code's and VASP's mean charges of an element differed by 0.01 e in the median, and by about 0.3 e at most, in perchlorates, where our DFT code's match a calculation with all the electrons."}, "notes": ["Sites are numbered by element in the order of the structure's list, and are given only where an element's atoms differ by 0.05 e or more.", "A Bader charge is not an oxidation state: in a salt it's usually smaller, and in an alloy it also counts how the atoms share the space.", "Our own script averages the atoms' charges, and gives any maximum of the density on a bond between two like atoms of a non-metal or metalloid to those atoms.", "Electrons between the atoms, as in an electride, count as an atom's unless the density has a maximum there.", "The remaining notes are on the crystal's structure and ground state.", "r²SCAN can give a metal moments that are too large, or that the real one lacks, and can choose the wrong order."], "values": {"mean_charges_e": {"Y": 1.52, "Mn": -3.48, "Al": 0.49}, "charges_of_unlike_sites_e": {"Al1": 1.1, "Al2": 0.35, "Al3": 0.26}, "mean_basin_volumes_Å3": {"Y": 16.6, "Mn": 29.1, "Al": 15.1}}, "structure": {"cell": {"a": 7.719, "b": 4.016, "c": 6.835}, "sites": [["Y", "2e", 0.25, 0, 0.3754], ["Mn", "2e", 0.25, 0, 0.8022], ["Al", "2a", 0, 0, 0], ["Al", "2f", 0.25, 0.5, 0.0399], ["Al", "4j", 0.0663, 0.5, 0.6914]], "relaxed_in": "r²SCAN", "starting_structure": "a calculated one from the Alexandria database"}, "ground_state": {"method": "r²SCAN", "program": "our DFT code", "energy_above_hull_meV_per_atom": 69, "magnetic_order": "ferromagnetic"}, "run_times": {"this_property": ["Our DFT code, r²SCAN single point with Bader charges (12 atoms, 480 k-points, spin-polarised): 38 s on 16 vCPUs (AMD EPYC)."]}}